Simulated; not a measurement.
{"subject": "Diffusion of one W adatom on two layers of pseudomorphic Rh on Ir(111)", "series": ["Adatoms on two layers of pseudomorphic Rh on Ir(111), in which the adatom changes", "W adatoms on Ir(111), with a pseudomorphic cap beneath them, in which the cap changes"], "substrate": "The cell has Ir₄₈Rh₃₂ and one adatom, in 10.83 × 10.83 Å at 60°, and is 24.4 Å high. It was cut from the fcc crystal (a = 3.830 Å in PBEsol), with close-packed rows along x, and its lowest 32 atoms are held. The added element's arrangement is a chosen model, begun on the sites that continue the metal's own stacking, and wasn't compared with others, such as mixed, clustered or misfitted ones. The clean slab was relaxed in each semilocal method, also from one random shake, which found nothing lower by over 0.02 eV. No other reconstruction was tried, whatever the real face does.", "method": {"PBEsol": "Plane-wave PAW in the DFT code, with a cutoff of 420 eV (the middle of a smooth one), 3 × 3 k-points centred on Γ, Gaussian smearing of 0.15 eV extrapolated to zero, and a dipole correction. Sites and saddles were run without spin, unless a test of each found a lower magnetic state. Each site and saddle is converged to 0.03 eV/Å on DFT's own forces, and each saddle's DFT curvature along its path is negative or nearly zero, unless a doubt says otherwise. Forces had an SCF tolerance of 1e-6 eV an atom, which is looser than the default. Each energy had the default, and the program's search for lower electronic states. In a magnetic slab that search keeps the order of the slab's moments.", "r²SCAN+rVV10": "Converged in the same way at its own lattice constant (+0.1%), with a cutoff of 570 eV. Its points began at PBEsol's, and it had no search of its own for other sites or paths.", "RPBE": "Converged in the same way at its own lattice constant (+1.5%), with a cutoff of 420 eV. Its points began at PBEsol's, and it had no search of its own for other sites or paths.", "search": "The learned potential PET-MAD-S v1.6.0 and then PET-OMAD-S v1.0.0, corrected to this case's 11 PBEsol points, proposed the structures. From 6 unlike places it found 2 sites and traced 2 paths between sites, and 4 exchanges with one surface atom, of which DFT followed the lowest if it came within about 0.6 eV of the hops. Every energy here is DFT's, but which sites a saddle joins, and the stability of each point in other directions, rest on that corrected potential. An exchange that DFT didn't follow can still end far below the adatom's lowest site.", "left_out": "The energies have no zero-point or thermal part, and no spin–orbit coupling. The cell is neutral, and the surface has no defects but those named."}, "known_errors": ["No measurement on a strained, capped, alloyed or partly covered metal was compared. Against 87 measured barriers on flat faces, mostly of metals, r²SCAN+rVV10's median error is 26% (0.08 eV), more often too high than too low, which misses our mark of 20%. Between cases that share an adatom or a substrate and differ by over 0.1 eV, it has the right order in 169 of 186 pairs, with a mean error of 47% of the mean difference. The measurements have errors too, and those of different laboratories sometimes differ severalfold. On the 67 that all three have, the median errors are 25% in r²SCAN+rVV10, 26% in PBEsol and 19% in RPBE.", "Against 26 measured adsorption energies of metal atoms, nearly all on metals, r²SCAN+rVV10's median error is 26% (0.53 eV; always guessing the measured median gives 15%), and it binds too strongly in 21. That misses our mark of 10%.", "A harder search from other starts, begun on another potential, was made for 24 random cases of this sort. It changed none of 31 barriers by over 0.03 eV, and 2 more had a value in only one of the searches. Rearranged structures are only met by chance, and it met one over 0.1 eV below the usual search's lowest in 1 of those cases. In one its lowest site was 1.6 eV (20%) higher.", "In 15 random cases on flat metals, two more layers with a finer k-mesh and more vacuum changed barriers by a mean of 0.01 eV (2% of their mean size) and at most 0.03 eV, and adsorption energies by a mean of 0.04 eV (1% or less of their mean size) and at most 0.14 eV. In 1 case the larger cell gave no barrier. In one more the two cells' lowest sites were unlike structures, 2.8 eV apart.", "In 11 random cases on flat metals, a wider cell changed barriers by a mean of 0.01 eV (3% of their mean size) and at most 0.07 eV, and adsorption energies by a mean of 0.04 eV (1% of their mean size) and at most 0.11 eV. In one more the two cells' lowest sites were unlike structures, 1.1 eV apart."], "meanings": "An adsorption energy is from the clean slab and the free atom, and is negative where the atom binds. A barrier for hopping is the highest saddle on the lowest route that was found from the adatom's lowest site to a copy of it, less that site's energy. A structure counts as rearranged, and not as a site, if an atom of the slab has left its place, or if the adatom lies over 2 Å below where it would touch the slab from above (by covalent radii).", "doubts": ["Some of these results are doubtful; see the notes after them."], "energies_eV": {"barrier for hopping, in the easiest direction": {"PBEsol": 0.53, "r²SCAN+rVV10": 0.525, "RPBE": 0.499}, "adsorption energy": {"PBEsol": -7.733, "r²SCAN+rVV10": -6.823, "RPBE": -6.295}}, "agreement_between_methods": ["The barrier for hopping spans 0.031 eV among these 3 methods, or 6% of their mean size.", "The adsorption energy spans 1.438 eV among these 3 methods, or 21% of their mean size.", "They agree on the sign of each energy that more than one of them gives."], "rates_per_second": {"about": "At 25, 100, 250 and 400 °C, for crossing one copy of that saddle from the site that its barrier counts from, by transition-state theory with no tunnelling or recrossing. Every method takes PBEsol's prefactors, which treat the adatom alone, on a held slab, as a quantum harmonic oscillator. The prefactors haven't been checked against measurements, and an error of 0.1 eV in a barrier changes a rate 49-fold at 25 °C and 5.6-fold at 400 °C.", "hopping, in the easiest direction": {"prefactor": "2.8e12, 2.8e12, 2.8e12, 2.8e12 (from vibrations of 3.5, 3.5 and 5.7 THz at the site, and 4.4 and 5.6 THz across the saddle)", "PBEsol": "3.1e3, 2.0e5, 2.2e7, 3.0e8", "r²SCAN+rVV10": "3.8e3, 2.3e5, 2.5e7, 3.3e8", "RPBE": "1.0e4, 5.2e5, 4.4e7, 5.2e8", "fastest_over_slowest": "3.3, 2.6, 2, 1.7"}}, "routes_in_PBEsol": {"barrier for hopping, in the easiest direction": "Routes of this height span the whole plane. On the corrected potential one of them has 2 moves, of 1.6 and 1.6 Å, and advances by (1.4, -2.3) Å."}, "sites_and_saddles_in_PBEsol": {"lowest site": {"place": "an hcp hollow (above an atom of the second layer)", "nearest_neighbours_A": "3 Rh at 2.28", "height_over_the_clean_slab's_outermost_atom_A": 1.61, "most_displaced_atom_of_the_slab": "Rh, by 0.17 Å", "adatom's_Bader_charge_e": 0.75, "adatom's_Hirshfeld_moment_muB": 0.0, "change_in_the_work_function_eV": -0.7, "atoms_around_the_adatom_A": "W 0.00 0.00 0.00; Rh -1.48 0.85 -1.52; Rh 1.48 0.85 -1.52; Rh 0.00 -1.71 -1.52; Rh 0.00 3.16 -1.59; Rh -2.74 -1.58 -1.59; Rh 2.74 -1.58 -1.59; Rh 0.00 0.00 -3.72"}, "saddle of the hop": {"energy_over_the_lowest_site_eV": 0.53, "place": "a bridge", "nearest_neighbours_A": "2 Rh at 2.23, 1 Rh at 2.61", "height_over_the_clean_slab's_outermost_atom_A": 1.57, "most_displaced_atom_of_the_slab": "Rh, by 0.24 Å", "adatom's_Bader_charge_e": 0.72, "adatom's_Hirshfeld_moment_muB": 0.0, "change_in_the_work_function_eV": -0.64, "adatom's_rough_share_of_the_motion_along_the_path": 0.83, "atoms_around_the_adatom_A": "W 0.00 0.00 0.00; Rh 1.59 -0.05 -1.56; Rh -1.59 -0.05 -1.56; Rh 0.00 2.22 -1.37; Rh 0.00 -2.35 -1.44; Rh 0.00 -0.84 -3.68; Rh 2.76 2.32 -1.56; Rh -2.76 2.32 -1.56; Rh 2.75 -2.44 -1.57; Rh -2.75 -2.44 -1.57"}, "other site 1": {"energy_over_the_lowest_site_eV": 0.174, "place": "an fcc hollow (above no atom of the second layer)", "nearest_neighbours_A": "3 Rh at 2.27", "height_over_the_clean_slab's_outermost_atom_A": 1.6, "most_displaced_atom_of_the_slab": "Rh, by 0.20 Å", "adatom's_Bader_charge_e": 0.76, "adatom's_Hirshfeld_moment_muB": 0.0, "change_in_the_work_function_eV": -0.64, "atoms_around_the_adatom_A": "W 0.00 0.00 0.00; Rh 1.49 -0.86 -1.48; Rh 0.00 1.72 -1.48; Rh -1.49 -0.86 -1.48; Rh 2.75 1.59 -1.58; Rh 0.00 -3.18 -1.58; Rh -2.75 1.59 -1.58; Rh 1.35 0.78 -3.72; Rh 0.00 -1.56 -3.72; Rh -1.35 0.78 -3.72"}}, "clean_surface": {"work_function_eV": {"PBEsol": 5.28, "r²SCAN+rVV10": 5.21, "RPBE": 4.96}, "top_layer's_d_band_centre_from_the_Fermi_level_eV": {"PBEsol": {"Rh": -1.76}}, "largest_Hirshfeld_moment_of_an_atom_muB": {"PBEsol": 0.0, "r²SCAN+rVV10": 0.42, "RPBE": 0.0}}, "free_atom": {"moment_muB": {"PBEsol": 6.0, "r²SCAN+rVV10": 6.0, "RPBE": 6.0}, "note": "Each is that method's lowest state, while the real atom has 4 unpaired electrons (by ASE's table)."}, "notes_on_the_results": {"doubts": ["For the clean slab, the program warned in r²SCAN+rVV10 that it couldn't confirm the electronic state as the lowest.", "The clean slab is magnetic in r²SCAN+rVV10 (up to 0.42 μB on an atom), but not in PBEsol and RPBE. That magnetism may be an error of the functional, which its values then carry."]}, "run_times": ["r²SCAN+rVV10 relaxation of a bulk metal in the DFT code (1 atoms): 12 s on 8 vCPUs (AMD EPYC).", "r²SCAN+rVV10 relaxation of a clean slab (80 atoms): 1,689 s on 16 vCPUs (AMD EPYC).", "PBEsol relaxation of a bulk metal in the DFT code (1 atoms): 8 s on 8 vCPUs (AMD EPYC).", "PBEsol relaxation of a clean slab, 2 runs (80 atoms): 50 to 298 s each on 16 vCPUs (AMD EPYC).", "search for sites and paths on the learned potential PET-MAD-S v1.6.0 (81 atoms): 301 s on 8 vCPUs (AMD EPYC).", "PBEsol single points that steer the search in the DFT code, 2 runs (81 atoms): 17 to 18 s each on one H100.", "search for sites and paths on the learned potential PET-OMAD-S v1.0.0, corrected to the DFT points so far, 2 runs (81 atoms): 136 to 166 s each on 8 vCPUs (AMD EPYC).", "PBEsol points that settle a minimum, and its search for lower states, in the DFT code, 2 runs (81 atoms): 34 to 39 s each on one H100.", "PBEsol points that settle a saddle, and its search for lower states, in the DFT code (81 atoms): 48 s on one H100.", "PBEsol single point of a clean slab, with the search for lower states, in the DFT code (80 atoms): 323 s on 16 vCPUs (AMD EPYC).", "PBEsol states of a free atom in the DFT code (1 atoms): 13 s on 8 vCPUs (AMD EPYC).", "PBEsol single points for the adatom's vibrations in the DFT code, 2 runs (81 atoms): 22 to 25 s each on one H100.", "r²SCAN+rVV10 single point of a clean slab, with the search for lower states, in the DFT code (80 atoms): 945 s on 16 vCPUs (AMD EPYC).", "r²SCAN+rVV10 states of a free atom in the DFT code (1 atoms): 43 s on 8 vCPUs (AMD EPYC).", "r²SCAN+rVV10 points that settle a minimum, and its search for lower states, in the DFT code, 2 runs (81 atoms): 76 to 96 s each on one H100.", "r²SCAN+rVV10 points that settle a saddle, and its search for lower states, in the DFT code (81 atoms): 87 s on one H100.", "RPBE relaxation of a bulk metal in the DFT code (1 atoms): 9 s on 8 vCPUs (AMD EPYC).", "RPBE relaxation of a clean slab, 2 runs (80 atoms): 60 to 336 s each on 16 vCPUs (AMD EPYC).", "RPBE single point of a clean slab, with the search for lower states, in the DFT code (80 atoms): 445 s on 16 vCPUs (AMD EPYC).", "RPBE states of a free atom in the DFT code (1 atoms): 13 s on 8 vCPUs (AMD EPYC).", "RPBE points that settle a minimum, and its search for lower states, in the DFT code, 2 runs (81 atoms): 31 to 41 s each on one H100.", "RPBE points that settle a saddle, and its search for lower states, in the DFT code (81 atoms): 37 s on one H100."]}